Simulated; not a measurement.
{"step": "SiCl3CH2CHCH2* → SiCl2CH2CHCH2* + Cl*", "face": "IrSi(011)", "about": "Part of a network of reactions for the thermal atomic layer deposition of IrSi on itself. The slab was cut from the crystal at rev-vdW-DF2's lattice (a = 5.556, b = 3.295, c = 6.265 Å), and is 7.4 Å thick, with its lowest 50% of atoms held and Si outermost. In rev-vdW-DF2 it had the lowest surface energy, by only 1 to 3%, of 38 endings of 9 low-index faces that aren't polar, each in its smallest cell, at chemical potentials midway between those of the film's equilibria with its two neighbouring solids. In rev-vdW-DF2's tests of this slab with Cl, CO and an adatom, a finer k-mesh than the energies' moved an energy of adsorption by up to 0.03 eV (1.6%), and more held layers by 0.07 eV (4.1%), where the percentages are of those energies' mean size.", "method": "Plane-wave PAW DFT in our DFT code. rev-vdW-DF2 made the structures and vibrations, from starts that learned potentials proposed, and r²SCAN+rVV10, optB88-vdW and RPBE are single points on those structures. optB88-vdW is close kin to rev-vdW-DF2, so their agreement shows little, and RPBE has no dispersion, so it binds large fragments too weakly. A star marks what is adsorbed. Each fragment is alone in its cell on a clean face, where a film that grows is crowded and rough. Energies are electronic, with no zero-point energy unless they say so. The slab is Ir48Si48, with its lowest 48 atoms held, in a cell of 1.57 nm² by 25 Å, with a dipole correction. Its k-mesh is 2×2 shifted for structures and 2×2 shifted for energies, which are extrapolated from a Gaussian smearing of 0.2 eV. Each energy had a search for lower electronic states. rev-vdW-DF2's also tested for a magnet, and the other methods have spin only where it found one. Wavenumbers are with the slab held still, so by the reduced mass the stretch of a bond to one of its atoms is too low, by up to about half where that atom is much the lighter. Reactants and products are each at their lowest found, and apart, from runs that aren't among those timed here. For a metal complex that any cycle doses, a whole silane, H2, O2, O3 and N2O, that is only among the forms in which it lands from the gas. Free molecules and solids were relaxed in rev-vdW-DF2 too, in cells and meshes of their own, and each method has one cutoff for them and the slab. Atoms count as bonded within 1.22 times the sum of their covalent radii plus 0.1 Å, and hollows of different stacking aren't told apart.", "search": "The learned potential PET-MAD began 18 scans and 40 guesses with the bonds half made, and refined the lowest, which it also tried at 24 other places. Another learned potential climbed from 32 copies of the lowest tops. DFT tried 3 of the lowest paths, and a lower one may exist. Moves between sites and conformers are taken to be faster than the step. One calculator jumped between all these structures, which is the likely cause of any warning on its trajectory's energy.", "known_errors": ["Against 15 barriers of small molecules on Ru, Rh, Ir and NiAl, derived from measurements (three are those of functionals that match molecular beams, one of them RPBE), the mean absolute error was 0.41 eV (46% of the mean size) in rev-vdW-DF2, 0.50 (55%) in r²SCAN+rVV10, 0.35 (39%) in optB88-vdW and 0.16 (18%) in RPBE. On average rev-vdW-DF2 put the 7 from the gas 0.56 eV (77%) too low, the 5 splittings on the surface 0.29 eV (31%) too low and the 3 recombinations 0.28 eV (22%) too high. In rev-vdW-DF2, 29 differences between them of over 0.2 eV (0.87 on average) were 58% off, and 86% had the right sign. So rev-vdW-DF2 missed our pass mark (0.2 eV and 25%, with differences under 50% off and 85% right in sign). RPBE met it. Trends between faces are barely tested. No measured case had a halogen, a precursor or a large ligand, or was on Mo or a silicide.", "A random 162 steps were searched again on PET-MAD alone, about three times as hard and from another seed. In rev-vdW-DF2 its top was over 0.1 eV lower (about 14% of a typical barrier) in 24, and that much higher in 11. Only 10 of the lower ones were converged saddles that lead to the products, and those were at most 0.5 eV lower.", "As a test of the program alone, VASP made r²SCAN+rVV10 single points on the same structures for 1099 steps of smaller fragments without spin. Its barriers differed from our DFT code's by a mean 0.004 eV (0.6% of their mean size), and by at most 0.03."], "outcome": "The top is a saddle that was converged on DFT's forces, with a negative curvature along its mode. DFT relaxations from its two sides gave the structures before and after it. Those could stop at 0.05 eV/Å, so either may be a shelf and no true minimum.", "top_above_the_reactants_eV": {"rev-vdW-DF2": 0.81, "r²SCAN+rVV10": 0.75, "optB88-vdW": 0.98, "RPBE": 1.28, "range": "0.53 eV, 55% of their mean size (0.23 eV without RPBE)"}, "top_above_the_free_molecule_eV": {"rev-vdW-DF2": -0.5, "r²SCAN+rVV10": -0.85, "optB88-vdW": -0.31, "RPBE": 1.19, "range": "2.04 eV, 286% of their mean size (0.54 eV without RPBE)", "signs": "differ, but only by RPBE's"}, "reaction_energy_eV": {"rev-vdW-DF2": -1.56, "r²SCAN+rVV10": -1.75, "optB88-vdW": -1.48, "RPBE": -1.25, "range": "0.50 eV, 33% of their mean size (0.27 eV without RPBE)", "signs": "agree"}, "rates": {"about": "By transition-state theory, at kT/h over the highest in free energy of the top and the two sides, with no tunnelling, diffusion or count of equivalent paths. Where two fragments meet, a constant is per site, and is to be multiplied by both coverages. The adsorbate's atoms vibrate harmonically on a rigid slab, with imaginary modes and those under 50 cm⁻¹ raised to that, which understates the entropy of what is loosely bound.", "°C": [200, 300, 400], "forward": {"rev-vdW-DF2_zero_point_change_to_the_top_eV": -0.02, "rev-vdW-DF2_prefactor_over_the_top_at_300_°C_per_s": "1.0e+12", "log10_rate_constant_per_s": {"rev-vdW-DF2": [3.6, 5.1, 6.1], "r²SCAN+rVV10": [4.3, 5.6, 6.6], "optB88-vdW": [1.7, 3.6, 4.8], "RPBE": [-1.5, 0.9, 2.6], "range": [5.8, 4.7, 4.0], "range_without_RPBE": [2.6, 2.0, 1.8]}}, "backward": {"rev-vdW-DF2_zero_point_change_to_the_top_eV": 0.0, "rev-vdW-DF2_prefactor_over_the_top_at_300_°C_per_s": "2.0e+12", "log10_rate_constant_per_s": {"rev-vdW-DF2": [-12.9, -8.5, -5.4], "r²SCAN+rVV10": [-14.3, -9.6, -6.4], "optB88-vdW": [-14.0, -9.4, -6.1], "RPBE": [-14.6, -9.9, -6.6], "range": [1.7, 1.4, 1.2], "range_without_RPBE": [1.4, 1.1, 1.0]}}, "from_the_gas": {"about": "Of an ideal gas that is trapped at every collision, and then either leaves or takes this step, on 15 sites a nm².", "collisions_per_site_and_s_at_10_Pa": [6100.0, 5500.0, 5100.0], "log10_chance_per_collision": {"rev-vdW-DF2": [-2.3, -3.1, -3.7], "r²SCAN+rVV10": [0.0, -0.3, -1.1], "optB88-vdW": [-4.3, -4.8, -5.1], "RPBE": [-20.4, -18.0, -16.3], "range": [20.4, 17.7, 15.2], "range_without_RPBE": [4.3, 4.5, 4.0]}}}, "in_rev-vdW-DF2": {"apart": {"SiCl3CH2CHCH2*": "C to 1 Si; C to 1 Ir", "SiCl2CH2CHCH2*": "C to 1 Si (×2); Si to 1 Ir; Cl to 1 Si", "Cl*": "Cl to 1 Si"}, "along_the_path": {"before": {"eV_against_the_top_on_the_structures_mesh": -0.62, "parting_Si9–Cl10_Å": 2.05, "bonded": "C to 1 Si; C to 1 Ir"}, "top": {"eV_against_the_top_on_the_structures_mesh": 0.0, "parting_Si9–Cl10_Å": 2.21, "bonded": "C to 1 Si; C to 1 Ir; Cl to 1 Si (×2)"}, "after": {"eV_against_the_top_on_the_structures_mesh": -1.49, "parting_Si9–Cl10_Å": 3.6, "bonded": "C to 1 Si; C to 1 Ir; Si to 1 Ir; Cl to 1 Si (×2)"}}, "at_the_top": {"bonds_to_the_slab_Å": {"C1–Si(s)": [1.91], "C4–Ir(s)": [2.18], "Cl10–Si(s)": [2.38], "Cl12–Si(s)": [2.48]}, "own_bonds_Å": {"C1–C4": 1.55, "C4–C6": 1.53, "C6–Si9": 1.91, "Si9–Cl10": 2.21, "Si9–Cl11": 2.13, "Si9–Cl12": 2.15}, "bader_charge_e": -0.93, "bader_charges_e": {"C1": -0.62, "C4": -0.08, "C6": -0.64, "Si9": 2.42, "Cl10": -0.7, "Cl11": -0.72, "Cl12": -0.7}, "work_function_eV": {"clean": 4.95, "with_it": 4.79}, "d_band_centre_of_the_bonded_atoms_when_clean_eV": -2.08, "largest_move_of_a_slab_atom_Å": 0.19, "wavenumbers_cm-1": "85i 43 63 71 102 121 157 167 197 210 249 278 327 376 407 434 473 584 671 722 734 891 987 1013 1056 1075 1136 1157 1311 1373 1381 2896 2915 2930 2947 2991", "structure_Å": "C1 0.00 0.00 1.89; H2 0.32 0.75 2.64; H3 0.10 -1.01 2.32; C4 -1.43 0.27 1.37; H5 -1.54 1.37 1.33; C6 -2.53 -0.31 2.25; H7 -2.17 -0.44 3.29; H8 -2.92 -1.29 1.91; Si9 -4.05 0.81 2.48; Cl10 -6.22 0.45 2.39; Cl11 -4.17 0.72 4.60; Cl12 -3.67 2.93 2.44; Si(s) 0.84 0.06 0.18; Ir(s) -1.50 -0.27 -0.75; Si(s) -6.45 0.46 0.02; Si(s) -3.92 3.05 -0.02"}}, "notes": ["SiCl3CH2CHCH2* is taken as it lands from the gas, with no full bond from its Si to the slab. A form with one may be much lower, and may be the one in which it lands on another face."], "run_times": ["a search for a fragment's poses with the learned potential PET-MAD (108 atoms): 928 s on 16 vCPUs (AMD EPYC).", "a search for a step's saddles with the learned potential PET-MAD (108 atoms): 1,998 s on 16 vCPUs (AMD EPYC).", "rev-vdW-DF2 search for a saddle and its ends in our DFT code, with the learned potential PET-MAD choosing the steps, 2 runs (108 atoms): 624 to 641 s each on 16 vCPUs (AMD EPYC).", "rev-vdW-DF2 relaxation of a slab in our DFT code (96 atoms): 55 s on 16 vCPUs (AMD EPYC).", "rev-vdW-DF2 single point on a slab in our DFT code, with a search for lower electronic states, 3 runs (96 to 108 atoms): 29 to 295 s each on 16 vCPUs (AMD EPYC).", "r²SCAN+rVV10 single point on a slab in our DFT code, with a search for lower electronic states, 2 runs (96 to 108 atoms): 116 to 355 s each on 16 vCPUs (AMD EPYC, Intel Xeon).", "optB88-vdW single point on a slab in our DFT code, with a search for lower electronic states, 2 runs (96 to 108 atoms): 31 to 58 s each on 16 vCPUs (AMD EPYC).", "RPBE single point on a slab in our DFT code, with a search for lower electronic states, 2 runs (96 to 108 atoms): 21 to 34 s each on 16 vCPUs (AMD EPYC).", "searches for saddles and their ends with a learned potential, and not DFT (108 atoms): 22 s on one shared H100.", "rev-vdW-DF2 force constants of an adsorbate by finite differences in our DFT code, 2 runs (108 atoms): 697 to 868 s each on 16 vCPUs (AMD EPYC)."]}